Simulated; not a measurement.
{"formula": "Ni9IrGa2", "space_group": "P4/mmm", "property": "relaxed structure and formation energy", "method": {"name": "r²SCAN", "program": "dft", "known_error": "On magnetic metals in our tests, it missed measured formation enthalpies by 0.08 eV per atom and volumes by 2% on average. Its competing phases and elements may have used any of our builds. Put on one zero, their energies agreed within 0.13 meV per atom in nine of ten, but about one magnetic run in fifty ended in another state."}, "notes": ["A learned potential took the relaxation's first steps, and DFT finished it. No distortion of lower symmetry was looked for, except any that an order of spins or orbitals brings, so the crystal may be unstable against one.", "The values with spin–orbit coupling rest on a further run, with no atom moved and the spins started along c. All the others leave it out.", "The hull is built from a list of measured and predicted phases of these elements, in the same method. Most of those were relaxed by a learned potential and then loosely by DFT, which in a few left the potential's cell as it was.", "In our tests the cohesive energies of 22 transition metals missed by 0.4 eV per atom on average, and a compound carries its elements' errors in proportion.", "The states at the Fermi level are averaged over about 0.1 eV.", "A label such as Ni1 counts that element's sites, in the structure's order.", "The formation energy is relative to ferromagnetic fcc Ni, fcc Ir and α-Ga.", "Our list of phases has no other structure of this formula, so none was compared.", "The magnetic orders were compared without spin–orbit coupling, which is strong on Ir, and can change which is lowest.", "r²SCAN can give a metal moments that are too large, or that the real one lacks, and can choose the wrong order."], "structure": {"cell": {"a": 3.568, "c": 10.627}, "sites": [["Ni", "1a", 0, 0, 0], ["Ni", "2e", 0, 0.5, 0.5], ["Ni", "2g", 0, 0, 0.3343], ["Ni", "4i", 0, 0.5, 0.1687], ["Ir", "1c", 0.5, 0.5, 0], ["Ga", "2h", 0.5, 0.5, 0.3367]], "relaxed_in": "r²SCAN", "before_relaxation": {"source": "a calculated one from the Alexandria database", "space_group": "P4/mmm", "cell": {"a": 3.605, "c": 10.725}, "sites": [["Ni", "1a", 0, 0, 0], ["Ni", "2e", 0, 0.5, 0.5], ["Ni", "2g", 0, 0, 0.3341], ["Ni", "4i", 0, 0.5, 0.1679], ["Ir", "1c", 0.5, 0.5, 0], ["Ga", "2h", 0.5, 0.5, 0.3366]]}}, "values": {"formation_energy_eV_per_atom": -0.172, "energy_above_hull_meV_per_atom": 17, "cohesive_energy_eV_per_atom": 4.73, "band_gap_eV": 0.0, "states_at_fermi_level_per_eV_per_atom": 0.91, "unenhanced_sommerfeld_coefficient_mJ_per_K2_per_mol_of_atoms": 2.14, "density_g_per_cm3": 10.56, "volume_Å3_per_atom": 11.27, "magnetic_order": "ferromagnetic", "kind_of_order_is_decided_in_this_method": true, "net_moment_μB_per_formula_unit": 5.08, "formation_energy_with_spin_orbit_eV_per_atom": -0.176, "band_gap_with_spin_orbit_eV": 0.0, "states_at_fermi_level_with_spin_orbit_per_eV_per_atom": 0.95, "dimensions_of_bonding": 3, "is_polar": false, "nearest_neighbours_Å": {"Ni–Ga": 2.49, "Ni–Ni": 2.51, "Ni–Ir": 2.52}, "neighbours": {"Ni1": "4 Ir at 2.52 Å and 8 Ni at 2.53 Å [cuboctahedron]", "Ni2": "4 Ga at 2.49 Å and 8 Ni (4 at 2.51 and 4 at 2.52 Å) [cuboctahedron]", "Ni3": "8 Ni at 2.51 Å and 4 Ga at 2.52 Å [cuboctahedron]", "Ni4": "8 Ni (2 at 2.51, 4 at 2.52 and 2 at 2.53 Å), 2 Ga at 2.52 Å and 2 Ir at 2.53 Å [cuboctahedron]", "Ir": "12 Ni (4 at 2.52 and 8 at 2.53 Å) [cuboctahedron]", "Ga": "12 Ni (4 at 2.49 and 8 at 2.52 Å) [cuboctahedron]"}, "shortest_distances_of_other_pairs_Å": {"Ga–Ga": 3.47, "Ir–Ir": 3.57, "Ir–Ga": 3.58}, "lowest_mixture_of_other_formulas": [{"formula": "Ni3Ga", "space_group": "Pm-3m", "share_of_atoms": 0.667, "formation_energy_eV_per_atom": -0.278, "structure_is_from": "the Materials Project"}, {"formula": "NiIr", "space_group": "I4_1/amd", "share_of_atoms": 0.167, "formation_energy_eV_per_atom": -0.021, "structure_is_from": "Alexandria"}, {"formula": "Ni", "share_of_atoms": 0.167}], "energy_above_that_mixture_meV_per_atom": 17}, "notes_on_the_results": {"notes": ["The relaxed crystal is itself among the listed phases, one from Alexandria."]}, "run_times": {"relaxation_and_ground_state": ["The learned potential PET-OMat, first guess at the structure, which DFT may not use (12 atoms): 7 s on 4 vCPUs (Intel Xeon).", "r²SCAN single point, 12 runs (12 atoms): from 13 s (324 k-points, light settings) to 31 s (324 k-points, spin-polarised, light settings) on 4 vCPUs (AMD EPYC), summing to 4.4 min.", "r²SCAN single point, 5 runs (spin-polarised): from 13 s (12 atoms, 324 k-points, light settings) to 46 s (24 atoms, 392 k-points) on 16 vCPUs (AMD EPYC), summing to 1.9 min.", "r²SCAN relaxation, 3 runs (5 steps): from 10 s (12 atoms, 288 k-points) to 58 s (24 atoms, 144 k-points, spin-polarised) on 16 vCPUs (AMD EPYC), summing to 82 s.", "r²SCAN single point with band energies (12 atoms, 784 k-points, bands at 164 k-points, spin-polarised): 30 s on 16 vCPUs (AMD EPYC).", "r²SCAN single point with density of states (12 atoms, 128 k-points, 1,024-point k-mesh for the density of states, spin-polarised): 15 s on 16 vCPUs (AMD EPYC).", "r²SCAN+SOC single point with density of states (12 atoms, 128 k-points, 1,024-point k-mesh for the density of states): 45 s on 16 vCPUs (AMD EPYC).", "Together these used 94 vCPU-minutes."]}}